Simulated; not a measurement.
{"formula": "K6Co2O7", "space_group": "P2_1/c", "property": "surface energy and band edges", "of": {"face": "(0 0 1)", "termination": "O, with K at 0.20 Å and CoO at 1.55 Å beneath it as cut"}, "method": {"name": "r²SCAN+U (U = 2.3 eV on Co) on a slab, with HSE06 for the band edges that are marked so", "program": "dft", "known_error": "Magnets with a gap are untested, and on ten faces of other crystals ionisation energies were on average 0.8 eV too low in r²SCAN and 0.4 eV off in HSE06, and up to 1.7 and 1.1 too low. No slab in those tests had a U."}, "notes": ["The slab was started in the crystal's magnetic order, and no other was tried at the face.", "The band edges are the crystal's own, and leave out the face's states in the gap.", "The moments are sizes, for each element's outermost atoms, however deep those lie. Each is within a sphere whose radius is about 0.4 of its atom's shortest bond, so a change in that bond at the face changes the value by that alone.", "The cut isn't flat, but goes round some atoms.", "The cut breaks 26.9 K–O (2.65 to 3.31 Å) bonds per nm², for the two new faces together.", "With a U, the d or f electrons at a face may have several states, and no other was sought.", "The slab is bare and stoichiometric. A learned potential (PET-OMat) chose its cut and starting positions, from which r²SCAN+U relaxed it, with its middle held. A reconstruction may have been missed.", "The remaining notes are on the crystal's structure and ground state.", "In our tests on oxides, the gap in r²SCAN with a U missed measured ones by 0.5 eV on average, and was about as often too wide as too narrow.", "r²SCAN+U can choose the wrong magnetic order, or give one to a crystal that really has none."], "caution": "Some of these results are doubtful; see the notes after them.", "values": {"surface_energy_J_per_m2": 0.53, "ionisation_energy_eV": 4.23, "electron_affinity_eV": 2.34, "ionisation_energy_hse06_eV": 5.07, "electron_affinity_hse06_eV": 1.84, "gap_at_face_eV": 1.48, "filled_surface_states_above_valence_top_eV": 0.41, "tensile_surface_stress_averaged_over_directions_N_per_m": 0.4, "outer_atoms_move_out_from_slab_middle_A": {"O": -0.05}, "moment_within_spheres_of_topmost_atoms_μB": {"O": 0.57, "Co": 2.85}, "their_moment_within_spheres_in_the_crystal_μB": {"O": 0.42, "Co": 2.91}}, "structure": {"cell": {"a": 6.551, "b": 9.07, "c": 11.023, "beta": 124.07}, "sites": [["K", "4e", 0.0808, 0.204, 0.2134], ["K", "4e", 0.3046, 0.5259, 0.0591], ["K", "4e", 0.4385, 0.1513, 0.0703], ["Co", "4e", 0.1883, 0.6428, 0.6357], ["O", "2a", 0, 0, 0], ["O", "4e", 0.0041, 0.1987, 0.4303], ["O", "4e", 0.2508, 0.5922, 0.8087], ["O", "4e", 0.4658, 0.6655, 0.6428]], "relaxed_in": "r²SCAN+U (U = 2.3 eV on Co)", "starting_structure": "a calculated one from the Materials Project", "slab": {"atoms": 90, "thickness_A": 27.4, "surface_cell": {"a": 6.55, "b": 9.07, "gamma": 90.0}}}, "ground_state": {"method": "r²SCAN+U", "program": "dft", "energy_above_hull_meV_per_atom": 0, "magnetic_order": "antiferromagnetic"}, "notes_on_the_results": {"notes": ["Another cut of this face, which the learned potential puts about as low or lower, wasn't calculated to the end or failed a check."]}, "run_times": {"this_property": ["The learned potential PET-OMat, first guess at the structure, which DFT may not use (30 atoms): 13 s on 4 vCPUs (AMD EPYC).", "The learned potential PET-OMat, screening and relaxations of candidate slabs, 4 runs: from 72 s (at most 96 atoms, 1 face) to 7.2 min (at most 96 atoms, 12 faces) on 16 vCPUs (AMD EPYC), summing to 17 min.", "r²SCAN+U relaxation in a fixed cell, 10 runs (spin-polarised, cell with vacuum): from 80 s (60 atoms, 4 k-points, 6 steps) to 18 min (90 atoms, 12 k-points, 8 steps) on 16 vCPUs, summing to 54 min.", "r²SCAN+U single point, 23 runs (spin-polarised): from 36 s (30 atoms, 36 k-points) to 8.8 min (90 atoms, 12 k-points, cell with vacuum) on 16 vCPUs, summing to 96 min.", "r²SCAN+U single point, 2 runs (90 atoms, 54 k-points, spin-polarised, cell with vacuum): 14 to 18 min each on 32 vCPUs (Intel Xeon).", "r²SCAN+U single point with band energies, 6 runs (spin-polarised): from 21 s (30 atoms, 16 k-points, bands at 1 k-point) to 11 min (90 atoms, 12 k-points, bands at 17 k-points, cell with vacuum) on 16 vCPUs, summing to 35 min.", "HSE06 single point (30 atoms, 16 k-points, spin-polarised): 86 s on 32 vCPUs (Intel Xeon).", "HSE06 single point, 2 runs (60 atoms, 4 k-points, spin-polarised, cell with vacuum): 2.8 to 6.8 min each on 16 vCPUs.", "HSE06 single point with band energies (30 atoms, 16 k-points, bands at 1 k-point, spin-polarised): 79 s on 32 vCPUs (AMD EPYC).", "Together these used 75 vCPU-hours.", "These runs were for 7 cuts of its faces together."]}}